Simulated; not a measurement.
{"material": "amorphous Be₀.₆Si₀.₄O₁.₄ on GaN", "family": "amorphous insulators on GaN and silicon carbide", "design": {"channel": "GaN", "host": "Be", "guest": "Si", "share": 0.4, "nitrogen": 0}, "what": "one periodic stack of amorphous Be₀.₆Si₀.₄O₁.₄ and GaN(0001), with two interfaces", "formula": "Be34Ga120H18N120O89Si23", "method": "Quenched from the melt with the learned potential PET-MAD, and partly relaxed in r²SCAN with the channel's inner planes held. The barriers use this stack's line-up, HSE06 edges for the channel, and dielectric-dependent PBE0 edges for the vibrating glass. The channel is two mirrored halves, whose backs are capped with hydrogen and face each other across a gap.", "check_against_measurements": {"summary": "Barriers for holes were compared with 18 photoemission values from three groups, mostly of simple oxides on GaN. A change of insulator within one group's values was 0.63 eV off, against 1.03 eV for predicting no change, but among the metal oxides alone it was hardly better than predicting no change. Barriers for electrons failed the same check (1.6 eV off, no better than no change), and oxynitrides, the interface's own dipole and the other properties are unchecked.", "properties": {"barrier for holes": {"bar": "missed, with an error in a change of 0.63 eV, where 0.5 was allowed and predicting no change gives 1.03", "least_change_taken_as_resolved": "0.65 eV"}}, "failed": {"barrier for electrons": "an error in a change of 1.63 eV, against a bar of 0.50 and 1.60 for predicting no change"}}, "known_limit": "Against 12 measured cases on GaN and SiC, ten of this method's conduction edges were within about 0.8 eV, as often high as low. MgO's was about 3 eV too low, and that of an oxide of Al and Ti 1.5 eV too high. So a change in the barrier for electrons between insulators was no better than predicting none.", "caveats": ["By our own rule, a cell is partly crystallised if its cations' strongest Bragg peak is over half a perfect crystal's. Glassy ones have 0.15 to 0.4 of it, and some lie between.", "The hybrid's gaps of these glasses can miss those of real films by about 2 eV either way. Silica's is 9.9 eV against a measured 8.9 (Afanas'ev and Stesmans, 2000), and MgO's barriers on GaN are 2.3 eV for holes and 0.1 for electrons, against a measured 1.2 and 2.8 (Supardan and colleagues, 2019)."], "quench_ps": 13.8, "partly_crystallised": false, "strongest_bragg_peak_of_the_cations": 0.155, "barriers_ev": {"electrons": 4.302, "holes": 1.231}, "r2scan_gap_at_one_k_point_ev": 1.084, "largest_force_left_ev_angstrom": 0.039, "structure_from_learned_potential": {"lattice_angstrom": [[9.567, 5.524, 0.0], [-9.567, 5.524, 0.0], [0.0, 0.0, 46.874]], "sites_fractional": [["Ga", 0.9979, 0.4985, 0.5998], ["Ga", 0.1583, 0.8295, 0.5997], ["Ga", 0.9994, 0.0047, 0.5974], ["Ga", 0.1768, 0.3344, 0.5984], ["Ga", 0.3406, 0.6752, 0.5996], ["Ga", 0.3254, 0.155, 0.5994], ["Ga", 0.5021, 0.5044, 0.5963], ["Ga", 0.6734, 0.8368, 0.5959], ["Ga", 0.503, 0.0003, 0.5921], ["Ga", 0.6671, 0.3334, 0.6014], ["Ga", 0.8293, 0.6659, 0.5966], ["Ga", 0.8383, 0.1693, 0.5984], ["N", 0.1669, 0.6662, 0.5869], ["N", 0.3313, 0.9924, 0.585], ["N", 0.1697, 0.1683, 0.5834], ["N", 0.3344, 0.5059, 0.5848], ["N", 0.5049, 0.8365, 0.583], ["N", 0.497, 0.3286, 0.5877], ["N", 0.6663, 0.6653, 0.5825], ["N", 0.8348, 0.0053, 0.5833], ["N", 0.668, 0.17, 0.5851], ["N", 0.8312, 0.4949, 0.5848], ["N", 0.9983, 0.8363, 0.5846], ["N", 0.0089, 0.338, 0.5862], ["Ga", 0.1667, 0.6663, 0.5441], ["Ga", 0.3314, 0.9988, 0.5426], ["Ga", 0.167, 0.1673, 0.5427], ["Ga", 0.3328, 0.5007, 0.5431], ["Ga", 0.5004, 0.8323, 0.5418], ["Ga", 0.4998, 0.3321, 0.5441], ["Ga", 0.6669, 0.6663, 0.5419], ["Ga", 0.8338, 0.001, 0.5424], ["Ga", 0.6685, 0.1688, 0.5427], ["Ga", 0.833, 0.4986, 0.5433], ["Ga", 0.9999, 0.8341, 0.5431], ["Ga", 0.0021, 0.3347, 0.5438], ["N", 0.0, 0.5, 0.5295], ["N", 0.1667, 0.8333, 0.5295], ["N", 0.0, 0.0, 0.5295], ["N", 0.1667, 0.3333, 0.5295], ["N", 0.3333, 0.6667, 0.5295], ["N", 0.3333, 0.1667, 0.5295], ["N", 0.5, 0.5, 0.5295], ["N", 0.6667, 0.8333, 0.5295], ["N", 0.5, 0.0, 0.5295], ["N", 0.6667, 0.3333, 0.5295], ["N", 0.8333, 0.6667, 0.5295], ["N", 0.8333, 0.1667, 0.5295], ["Ga", 0.0, 0.5, 0.4878], ["Ga", 0.1667, 0.8333, 0.4878], ["Ga", 0.0, 0.0, 0.4878], ["Ga", 0.1667, 0.3333, 0.4878], ["Ga", 0.3333, 0.6667, 0.4878], ["Ga", 0.3333, 0.1667, 0.4878], ["Ga", 0.5, 0.5, 0.4878], ["Ga", 0.6667, 0.8333, 0.4878], ["Ga", 0.5, 0.0, 0.4878], ["Ga", 0.6667, 0.3333, 0.4878], ["Ga", 0.8333, 0.6667, 0.4878], ["Ga", 0.8333, 0.1667, 0.4878], ["N", 0.1667, 0.6667, 0.4741], ["N", 0.3333, 1.0, 0.4741], ["N", 0.1667, 0.1667, 0.4741], ["N", 0.3333, 0.5, 0.4741], ["N", 0.5, 0.8333, 0.4741], ["N", 0.5, 0.3333, 0.4741], ["N", 0.6667, 0.6667, 0.4741], ["N", 0.8333, 1.0, 0.4741], ["N", 0.6667, 0.1667, 0.4741], ["N", 0.8333, 0.5, 0.4741], ["N", 0.0, 0.8333, 0.4741], ["N", 1.0, 0.3333, 0.4741], ["Ga", 0.1667, 0.6667, 0.4324], ["Ga", 0.3333, 1.0, 0.4324], ["Ga", 0.1667, 0.1667, 0.4324], ["Ga", 0.3333, 0.5, 0.4324], ["Ga", 0.5, 0.8333, 0.4324], ["Ga", 0.5, 0.3333, 0.4324], ["Ga", 0.6667, 0.6667, 0.4324], ["Ga", 0.8333, 1.0, 0.4324], ["Ga", 0.6667, 0.1667, 0.4324], ["Ga", 0.8333, 0.5, 0.4324], ["Ga", 0.0, 0.8333, 0.4324], ["Ga", 1.0, 0.3333, 0.4324], ["N", 0.0, 0.5, 0.4187], ["N", 0.1667, 0.8333, 0.4187], ["N", 0.0, 0.0, 0.4187], ["N", 0.1667, 0.3333, 0.4187], ["N", 0.3333, 0.6667, 0.4187], ["N", 0.3333, 0.1667, 0.4187], ["N", 0.5, 0.5, 0.4187], ["N", 0.6667, 0.8333, 0.4187], ["N", 0.5, 0.0, 0.4187], ["N", 0.6667, 0.3333, 0.4187], ["N", 0.8333, 0.6667, 0.4187], ["N", 0.8333, 0.1667, 0.4187], ["Ga", 0.0, 0.5, 0.3769], ["Ga", 0.1667, 0.8333, 0.3769], ["Ga", 0.0, 0.0, 0.3769], ["Ga", 0.1667, 0.3333, 0.3769], ["Ga", 0.3333, 0.6667, 0.3769], ["Ga", 0.3333, 0.1667, 0.3769], ["Ga", 0.5, 0.5, 0.3769], ["Ga", 0.6667, 0.8333, 0.3769], ["Ga", 0.5, 0.0, 0.3769], ["Ga", 0.6667, 0.3333, 0.3769], ["Ga", 0.8333, 0.6667, 0.3769], ["Ga", 0.8333, 0.1667, 0.3769], ["N", 0.1667, 0.6667, 0.3633], ["N", 0.3333, 1.0, 0.3633], ["N", 0.1667, 0.1667, 0.3633], ["N", 0.3333, 0.5, 0.3633], ["N", 0.5, 0.8333, 0.3633], ["N", 0.5, 0.3333, 0.3633], ["N", 0.6667, 0.6667, 0.3633], ["N", 0.8333, 1.0, 0.3633], ["N", 0.6667, 0.1667, 0.3633], ["N", 0.8333, 0.5, 0.3633], ["N", 0.0, 0.8333, 0.3633], ["N", 1.0, 0.3333, 0.3633], ["H", 0.3333, 1.0, 0.3415], ["H", 0.1667, 0.1667, 0.3415], ["H", 0.3333, 0.5, 0.3415], ["H", 0.5, 0.8333, 0.3415], ["H", 0.6667, 0.6667, 0.3415], ["H", 0.6667, 0.1667, 0.3415], ["H", 0.8333, 0.5, 0.3415], ["H", 0.0, 0.8333, 0.3415], ["H", 1.0, 0.3333, 0.3415], ["Ga", 0.9966, 0.4956, 0.0006], ["Ga", 0.1619, 0.8349, 0.9997], ["Ga", 0.0008, 0.0023, 0.0029], ["Ga", 0.1639, 0.3343, 0.0013], ["Ga", 0.3278, 0.6696, 0.9955], ["Ga", 0.3264, 0.1653, 0.9974], ["Ga", 0.4906, 0.4958, 0.997], ["Ga", 0.6658, 0.8383, 0.998], ["Ga", 0.4914, 0.9973, 0.0015], ["Ga", 0.6633, 0.3237, 0.9986], ["Ga", 0.8281, 0.6649, 0.0068], ["Ga", 0.8362, 0.1652, 0.0039], ["N", 0.1608, 0.6659, 0.0126], ["N", 0.3266, 0.0016, 0.0145], ["N", 0.1661, 0.1678, 0.0152], ["N", 0.3328, 0.5078, 0.0131], ["N", 0.4976, 0.8322, 0.0126], ["N", 0.5008, 0.3316, 0.0114], ["N", 0.6598, 0.6658, 0.0113], ["N", 0.8302, 0.9961, 0.0154], ["N", 0.6646, 0.1631, 0.014], ["N", 0.8251, 0.4953, 0.0132], ["N", 0.995, 0.8303, 0.0149], ["N", 0.9994, 0.3338, 0.0159], ["Ga", 0.1672, 0.6669, 0.0545], ["Ga", 0.3322, 0.0011, 0.0554], ["Ga", 0.1679, 0.1677, 0.0558], ["Ga", 0.3335, 0.5022, 0.0545], ["Ga", 0.4991, 0.8323, 0.0545], ["Ga", 0.4997, 0.3327, 0.054], ["Ga", 0.6631, 0.6664, 0.0551], ["Ga", 0.8326, 0.9988, 0.0562], ["Ga", 0.6659, 0.1662, 0.0558], ["Ga", 0.8323, 0.4975, 0.0559], ["Ga", 0.0015, 0.8343, 0.0566], ["Ga", 0.0012, 0.3338, 0.0565], ["N", 0.0, 0.5, 0.0691], ["N", 0.1667, 0.8333, 0.0691], ["N", 0.0, 0.0, 0.0691], ["N", 0.1667, 0.3333, 0.0691], ["N", 0.3333, 0.6667, 0.0691], ["N", 0.3333, 0.1667, 0.0691], ["N", 0.5, 0.5, 0.0691], ["N", 0.6667, 0.8333, 0.0691], ["N", 0.5, 0.0, 0.0691], ["N", 0.6667, 0.3333, 0.0691], ["N", 0.8333, 0.6667, 0.0691], ["N", 0.8333, 0.1667, 0.0691], ["Ga", 0.0, 0.5, 0.1108], ["Ga", 0.1667, 0.8333, 0.1108], ["Ga", 0.0, 0.0, 0.1108], ["Ga", 0.1667, 0.3333, 0.1108], ["Ga", 0.3333, 0.6667, 0.1108], ["Ga", 0.3333, 0.1667, 0.1108], ["Ga", 0.5, 0.5, 0.1108], ["Ga", 0.6667, 0.8333, 0.1108], ["Ga", 0.5, 0.0, 0.1108], ["Ga", 0.6667, 0.3333, 0.1108], ["Ga", 0.8333, 0.6667, 0.1108], ["Ga", 0.8333, 0.1667, 0.1108], ["N", 0.1667, 0.6667, 0.1245], ["N", 0.3333, 1.0, 0.1245], ["N", 0.1667, 0.1667, 0.1245], ["N", 0.3333, 0.5, 0.1245], ["N", 0.5, 0.8333, 0.1245], ["N", 0.5, 0.3333, 0.1245], ["N", 0.6667, 0.6667, 0.1245], ["N", 0.8333, 1.0, 0.1245], ["N", 0.6667, 0.1667, 0.1245], ["N", 0.8333, 0.5, 0.1245], ["N", 0.0, 0.8333, 0.1245], ["N", 1.0, 0.3333, 0.1245], ["Ga", 0.1667, 0.6667, 0.1662], ["Ga", 0.3333, 1.0, 0.1662], ["Ga", 0.1667, 0.1667, 0.1662], ["Ga", 0.3333, 0.5, 0.1662], ["Ga", 0.5, 0.8333, 0.1662], ["Ga", 0.5, 0.3333, 0.1662], ["Ga", 0.6667, 0.6667, 0.1662], ["Ga", 0.8333, 1.0, 0.1662], ["Ga", 0.6667, 0.1667, 0.1662], ["Ga", 0.8333, 0.5, 0.1662], ["Ga", 0.0, 0.8333, 0.1662], ["Ga", 1.0, 0.3333, 0.1662], ["N", 0.0, 0.5, 0.1799], ["N", 0.1667, 0.8333, 0.1799], ["N", 0.0, 0.0, 0.1799], ["N", 0.1667, 0.3333, 0.1799], ["N", 0.3333, 0.6667, 0.1799], ["N", 0.3333, 0.1667, 0.1799], ["N", 0.5, 0.5, 0.1799], ["N", 0.6667, 0.8333, 0.1799], ["N", 0.5, 0.0, 0.1799], ["N", 0.6667, 0.3333, 0.1799], ["N", 0.8333, 0.6667, 0.1799], ["N", 0.8333, 0.1667, 0.1799], ["Ga", 0.0, 0.5, 0.2216], ["Ga", 0.1667, 0.8333, 0.2216], ["Ga", 0.0, 0.0, 0.2216], ["Ga", 0.1667, 0.3333, 0.2216], ["Ga", 0.3333, 0.6667, 0.2216], ["Ga", 0.3333, 0.1667, 0.2216], ["Ga", 0.5, 0.5, 0.2216], ["Ga", 0.6667, 0.8333, 0.2216], ["Ga", 0.5, 0.0, 0.2216], ["Ga", 0.6667, 0.3333, 0.2216], ["Ga", 0.8333, 0.6667, 0.2216], ["Ga", 0.8333, 0.1667, 0.2216], ["N", 0.1667, 0.6667, 0.2353], ["N", 0.3333, 1.0, 0.2353], ["N", 0.1667, 0.1667, 0.2353], ["N", 0.3333, 0.5, 0.2353], ["N", 0.5, 0.8333, 0.2353], ["N", 0.5, 0.3333, 0.2353], ["N", 0.6667, 0.6667, 0.2353], ["N", 0.8333, 1.0, 0.2353], ["N", 0.6667, 0.1667, 0.2353], ["N", 0.8333, 0.5, 0.2353], ["N", 0.0, 0.8333, 0.2353], ["N", 1.0, 0.3333, 0.2353], ["H", 0.3333, 1.0, 0.257], ["H", 0.1667, 0.1667, 0.257], ["H", 0.3333, 0.5, 0.257], ["H", 0.5, 0.8333, 0.257], ["H", 0.6667, 0.6667, 0.257], ["H", 0.6667, 0.1667, 0.257], ["H", 0.8333, 0.5, 0.257], ["H", 0.0, 0.8333, 0.257], ["H", 1.0, 0.3333, 0.257], ["O", 0.4949, 0.5387, 0.6353], ["Be", 0.6859, 0.8847, 0.6619], ["Be", 0.8511, 0.27, 0.8855], ["O", 0.7346, 0.893, 0.7315], ["Be", 0.5347, 0.695, 0.6444], ["O", 0.599, 0.6222, 0.7227], ["O", 0.8909, 0.171, 0.8709], ["O", 0.3588, 0.1926, 0.7727], ["O", 0.4313, 0.5359, 0.8798], ["O", 0.0126, 0.3861, 0.8178], ["O", 0.8279, 0.6425, 0.6346], ["O", 0.1509, 0.3721, 0.8685], ["O", 0.4598, 0.1222, 0.9147], ["Si", 0.9441, 0.6813, 0.7177], ["Be", 0.2968, 0.6507, 0.8158], ["O", 0.8213, 0.2505, 0.6829], ["Si", 0.3656, 0.9818, 0.8939], ["O", 0.3981, 0.4458, 0.7587], ["Si", 0.2034, 0.1058, 0.7047], ["Si", 0.8508, 0.2952, 0.9485], ["Si", 0.9593, 0.65, 0.6504], ["O", 0.2269, 0.9696, 0.8807], ["Be", 0.3863, 0.9985, 0.6866], ["O", 0.928, 0.0925, 0.8224], ["O", 0.3421, 0.2445, 0.7172], ["O", 0.2417, 0.3206, 0.6371], ["O", 0.6776, 0.2538, 0.956], ["O", 0.0247, 0.9053, 0.9173], ["Be", 0.6153, 0.8866, 0.9337], ["O", 0.4478, 0.0072, 0.9637], ["Be", 0.7641, 0.1119, 0.6618], ["O", 0.9823, 0.9893, 0.9642], ["O", 0.2476, 0.5667, 0.9098], ["O", 0.387, 0.6803, 0.7192], ["O", 0.9447, 0.6679, 0.6835], ["O", 0.9566, 0.4459, 0.868], ["O", 0.4086, 0.7263, 0.6362], ["Be", 0.5723, 0.5438, 0.7527], ["Si", 0.6546, 0.6836, 0.805], ["Be", 0.8594, 0.0156, 0.9572], ["Si", 0.803, 0.6939, 0.8622], ["Be", 0.3783, 0.5038, 0.7881], ["O", 0.0949, 0.8594, 0.7721], ["Si", 0.3869, 0.4123, 0.6561], ["O", 0.0082, 0.0647, 0.6338], ["Si", 0.9228, 0.1038, 0.7894], ["Be", 0.7434, 0.7579, 0.7383], ["O", 0.8383, 0.5381, 0.7344], ["O", 0.5707, 0.7407, 0.6774], ["O", 0.1761, 0.3424, 0.9633], ["O", 0.4968, 0.561, 0.8089], ["O", 0.7786, 0.5421, 0.8725], ["Be", 0.343, 0.7088, 0.924], ["Be", 0.9161, 0.4628, 0.754], ["Si", 0.4858, 0.6318, 0.7023], ["O", 0.4559, 0.4706, 0.959], ["O", 0.1021, 0.7281, 0.7267], ["O", 0.2563, 0.5272, 0.7933], ["O", 0.8274, 0.9989, 0.6777], ["O", 0.1616, 0.8674, 0.9614], ["O", 0.7067, 0.8867, 0.9597], ["Be", 0.0279, 0.1366, 0.7466], ["Be", 0.8319, 0.0013, 0.7111], ["O", 0.9645, 0.5033, 0.641], ["O", 0.758, 0.6783, 0.8285], ["Si", 0.4104, 0.8167, 0.7362], ["Si", 0.072, 0.9493, 0.8852], ["Be", 0.0686, 0.9284, 0.9471], ["O", 0.0529, 0.2504, 0.7747], ["O", 0.6358, 0.0298, 0.9263], ["O", 0.1053, 0.7907, 0.639], ["O", 0.6801, 0.3147, 0.6419], ["Si", 0.8012, 0.4241, 0.8577], ["O", 0.0357, 0.5843, 0.7745], ["O", 0.4464, 0.3059, 0.6588], ["O", 0.3263, 0.8508, 0.9161], ["O", 0.815, 0.336, 0.7751], ["O", 0.9469, 0.9988, 0.7694], ["O", 0.3077, 0.1944, 0.9597], ["O", 0.2401, 0.9963, 0.6893], ["Si", 0.2774, 0.4568, 0.8947], ["Be", 0.6918, 0.9431, 0.7579], ["Be", 0.6915, 0.4451, 0.7228], ["O", 0.2443, 0.0714, 0.6338], ["Si", 0.5836, 0.3023, 0.6705], ["O", 0.7718, 0.0775, 0.7765], ["O", 0.6639, 0.8356, 0.81], ["Be", 0.2971, 0.8575, 0.9494], ["O", 0.937, 0.441, 0.9647], ["Si", 0.0872, 0.4606, 0.849], ["O", 0.8481, 0.2103, 0.6357], ["Si", 0.567, 0.8712, 0.831], ["O", 0.2993, 0.8047, 0.7615], ["O", 0.8789, 0.3006, 0.9163], ["O", 0.5257, 0.7837, 0.8596], ["O", 0.5258, 0.1548, 0.6878], ["O", 0.5319, 0.077, 0.782], ["Be", 0.5738, 0.0994, 0.7131], ["O", 0.8632, 0.1647, 0.9642], ["O", 0.7028, 0.7261, 0.8826], ["O", 0.1033, 0.058, 0.7321], ["O", 0.1226, 0.138, 0.6789], ["O", 0.9306, 0.1524, 0.7222], ["Be", 0.4438, 0.1383, 0.7834], ["O", 0.3626, 0.9292, 0.6563], ["Be", 0.6092, 0.1097, 0.86], ["O", 0.7923, 0.4274, 0.8242], ["O", 0.6844, 0.8102, 0.633], ["O", 0.4225, 0.8198, 0.8122], ["Be", 0.0408, 0.1968, 0.8721], ["O", 0.3244, 0.7289, 0.9591], ["Si", 0.8653, 0.2574, 0.7168], ["O", 0.2128, 0.6123, 0.8428], ["Be", 0.231, 0.945, 0.654], ["O", 0.4652, 0.0022, 0.8674], ["Be", 0.9718, 0.0571, 0.665], ["O", 0.688, 0.6756, 0.7707], ["O", 0.5182, 0.7554, 0.9155], ["Be", 0.1086, 0.3965, 0.7914], ["O", 0.2778, 0.3359, 0.9145], ["O", 0.6744, 0.4264, 0.6913], ["Be", 0.8289, 0.0957, 0.8436], ["Be", 0.8437, 0.3349, 0.652], ["O", 0.6169, 0.981, 0.6562], ["O", 0.5777, 0.3962, 0.7458], ["Be", 0.709, 0.1792, 0.7695], ["O", 0.7035, 0.1709, 0.7317], ["O", 0.0808, 0.0913, 0.8754], ["Be", 0.4602, 0.8746, 0.651], ["O", 0.5327, 0.8664, 0.7599], ["O", 0.3803, 0.4837, 0.6857], ["Si", 0.306, 0.3349, 0.9487], ["Si", 0.4075, 0.309, 0.7484], ["Be", 0.0176, 0.9185, 0.7544], ["O", 0.961, 0.818, 0.8649], ["Si", 0.5554, 0.1049, 0.9385], ["Be", 0.4539, 0.9077, 0.7836], ["O", 0.8998, 0.7935, 0.7293], ["O", 0.7102, 0.2636, 0.8704], ["Si", 0.5451, 0.6981, 0.8854], ["O", 0.4444, 0.9458, 0.7145], ["Si", 0.1239, 0.7397, 0.7616], ["Be", 0.1667, 0.1493, 0.6453], ["O", 0.6678, 0.0389, 0.8378], ["O", 0.9685, 0.4061, 0.7284], ["Be", 0.8818, 0.4046, 0.8036]]}, "structure_after_r2scan": {"lattice_angstrom": [[9.567, 5.524, 0.0], [-9.567, 5.524, 0.0], [0.0, 0.0, 46.874]], "sites_fractional": [["Ga", 0.0002, 0.4991, 0.6], ["Ga", 0.1604, 0.8301, 0.5998], ["Ga", 0.0012, 0.0051, 0.5976], ["Ga", 0.1787, 0.3347, 0.5989], ["Ga", 0.3428, 0.6755, 0.5998], ["Ga", 0.3276, 0.1555, 0.5994], ["Ga", 0.5041, 0.5046, 0.5966], ["Ga", 0.6751, 0.8369, 0.5962], ["Ga", 0.5048, 0.0006, 0.5933], ["Ga", 0.6695, 0.3337, 0.6016], ["Ga", 0.8313, 0.6666, 0.5972], ["Ga", 0.8402, 0.1699, 0.5985], ["N", 0.169, 0.6667, 0.5868], ["N", 0.3331, 0.9926, 0.585], ["N", 0.1717, 0.1691, 0.5835], ["N", 0.3365, 0.5059, 0.5849], ["N", 0.507, 0.8372, 0.5831], ["N", 0.4992, 0.3293, 0.5877], ["N", 0.6685, 0.6656, 0.5826], ["N", 0.8367, 0.0057, 0.5835], ["N", 0.6697, 0.1702, 0.5852], ["N", 0.8332, 0.4957, 0.585], ["N", 0.0002, 0.8368, 0.5847], ["N", 0.011, 0.3389, 0.5861], ["Ga", 0.1669, 0.6663, 0.5442], ["Ga", 0.332, 0.9988, 0.5429], ["Ga", 0.1671, 0.1673, 0.5428], ["Ga", 0.3329, 0.5007, 0.5433], ["Ga", 0.5006, 0.8329, 0.5421], ["Ga", 0.5002, 0.3323, 0.5443], ["Ga", 0.6673, 0.6664, 0.5421], ["Ga", 0.834, 0.0011, 0.5427], ["Ga", 0.6682, 0.1686, 0.5431], ["Ga", 0.8331, 0.4989, 0.5436], ["Ga", 0.9999, 0.8341, 0.5433], ["Ga", 0.0025, 0.335, 0.5439], ["N", 0.0, 0.5, 0.5295], ["N", 0.1667, 0.8333, 0.5295], ["N", 0.0, 0.0, 0.5295], ["N", 0.1667, 0.3333, 0.5295], ["N", 0.3333, 0.6667, 0.5295], ["N", 0.3333, 0.1667, 0.5295], ["N", 0.5, 0.5, 0.5295], ["N", 0.6667, 0.8333, 0.5295], ["N", 0.5, 0.0, 0.5295], ["N", 0.6667, 0.3333, 0.5295], ["N", 0.8333, 0.6667, 0.5295], ["N", 0.8333, 0.1667, 0.5295], ["Ga", 0.0, 0.5, 0.4878], ["Ga", 0.1667, 0.8333, 0.4878], ["Ga", 0.0, 0.0, 0.4878], ["Ga", 0.1667, 0.3333, 0.4878], ["Ga", 0.3333, 0.6667, 0.4878], ["Ga", 0.3333, 0.1667, 0.4878], ["Ga", 0.5, 0.5, 0.4878], ["Ga", 0.6667, 0.8333, 0.4878], ["Ga", 0.5, 0.0, 0.4878], ["Ga", 0.6667, 0.3333, 0.4878], ["Ga", 0.8333, 0.6667, 0.4878], ["Ga", 0.8333, 0.1667, 0.4878], ["N", 0.1667, 0.6667, 0.4741], ["N", 0.3333, 1.0, 0.4741], ["N", 0.1667, 0.1667, 0.4741], ["N", 0.3333, 0.5, 0.4741], ["N", 0.5, 0.8333, 0.4741], ["N", 0.5, 0.3333, 0.4741], ["N", 0.6667, 0.6667, 0.4741], ["N", 0.8333, 1.0, 0.4741], ["N", 0.6667, 0.1667, 0.4741], ["N", 0.8333, 0.5, 0.4741], ["N", 0.0, 0.8333, 0.4741], ["N", 1.0, 0.3333, 0.4741], ["Ga", 0.1667, 0.6667, 0.4324], ["Ga", 0.3333, 1.0, 0.4324], ["Ga", 0.1667, 0.1667, 0.4324], ["Ga", 0.3333, 0.5, 0.4324], ["Ga", 0.5, 0.8333, 0.4324], ["Ga", 0.5, 0.3333, 0.4324], ["Ga", 0.6667, 0.6667, 0.4324], ["Ga", 0.8333, 1.0, 0.4324], ["Ga", 0.6667, 0.1667, 0.4324], ["Ga", 0.8333, 0.5, 0.4324], ["Ga", 0.0, 0.8333, 0.4324], ["Ga", 1.0, 0.3333, 0.4324], ["N", 0.0, 0.5, 0.4187], ["N", 0.1667, 0.8333, 0.4187], ["N", 0.0, 0.0, 0.4187], ["N", 0.1667, 0.3333, 0.4187], ["N", 0.3333, 0.6667, 0.4187], ["N", 0.3333, 0.1667, 0.4187], ["N", 0.5, 0.5, 0.4187], ["N", 0.6667, 0.8333, 0.4187], ["N", 0.5, 0.0, 0.4187], ["N", 0.6667, 0.3333, 0.4187], ["N", 0.8333, 0.6667, 0.4187], ["N", 0.8333, 0.1667, 0.4187], ["Ga", 0.0, 0.5, 0.3769], ["Ga", 0.1667, 0.8333, 0.3769], ["Ga", 0.0, 0.0, 0.3769], ["Ga", 0.1667, 0.3333, 0.3769], ["Ga", 0.3333, 0.6667, 0.3769], ["Ga", 0.3333, 0.1667, 0.3769], ["Ga", 0.5, 0.5, 0.3769], ["Ga", 0.6667, 0.8333, 0.3769], ["Ga", 0.5, 0.0, 0.3769], ["Ga", 0.6667, 0.3333, 0.3769], ["Ga", 0.8333, 0.6667, 0.3769], ["Ga", 0.8333, 0.1667, 0.3769], ["N", 0.1667, 0.6667, 0.3633], ["N", 0.3333, 1.0, 0.3633], ["N", 0.1667, 0.1667, 0.3633], ["N", 0.3333, 0.5, 0.3633], ["N", 0.5, 0.8333, 0.3633], ["N", 0.5, 0.3333, 0.3633], ["N", 0.6667, 0.6667, 0.3633], ["N", 0.8333, 1.0, 0.3633], ["N", 0.6667, 0.1667, 0.3633], ["N", 0.8333, 0.5, 0.3633], ["N", 0.0, 0.8333, 0.3633], ["N", 1.0, 0.3333, 0.3633], ["H", 0.3333, 1.0, 0.3415], ["H", 0.1667, 0.1667, 0.3415], ["H", 0.3333, 0.5, 0.3415], ["H", 0.5, 0.8333, 0.3415], ["H", 0.6667, 0.6667, 0.3415], ["H", 0.6667, 0.1667, 0.3415], ["H", 0.8333, 0.5, 0.3415], ["H", 0.0, 0.8333, 0.3415], ["H", 1.0, 0.3333, 0.3415], ["Ga", 0.997, 0.4952, 0.0005], ["Ga", 0.1628, 0.8347, 0.9997], ["Ga", 0.0018, 0.0023, 0.0026], ["Ga", 0.1644, 0.334, 0.0012], ["Ga", 0.3285, 0.6696, 0.9957], ["Ga", 0.3272, 0.1651, 0.9977], ["Ga", 0.4904, 0.4947, 0.9971], ["Ga", 0.6659, 0.838, 0.9981], ["Ga", 0.4921, 0.9976, 0.0014], ["Ga", 0.6642, 0.3241, 0.9984], ["Ga", 0.8289, 0.6652, 0.0064], ["Ga", 0.837, 0.1657, 0.0036], ["N", 0.1611, 0.6657, 0.0126], ["N", 0.3275, 0.0015, 0.0146], ["N", 0.1667, 0.1676, 0.0152], ["N", 0.3329, 0.5071, 0.0132], ["N", 0.4981, 0.8325, 0.0127], ["N", 0.5014, 0.3314, 0.0117], ["N", 0.66, 0.6653, 0.0113], ["N", 0.8311, 0.9967, 0.0153], ["N", 0.6655, 0.1634, 0.0139], ["N", 0.8259, 0.4957, 0.0132], ["N", 0.9959, 0.8305, 0.0148], ["N", 0.0001, 0.3336, 0.0159], ["Ga", 0.1671, 0.6667, 0.0544], ["Ga", 0.3323, 0.0011, 0.0554], ["Ga", 0.1678, 0.1676, 0.0557], ["Ga", 0.3333, 0.5021, 0.0544], ["Ga", 0.4991, 0.8324, 0.0544], ["Ga", 0.4998, 0.3326, 0.054], ["Ga", 0.6631, 0.6663, 0.0549], ["Ga", 0.8327, 0.9991, 0.056], ["Ga", 0.666, 0.1661, 0.0556], ["Ga", 0.8322, 0.4976, 0.0557], ["Ga", 0.0015, 0.8343, 0.0563], ["Ga", 0.0012, 0.3337, 0.0563], ["N", 0.0, 0.5, 0.0691], ["N", 0.1667, 0.8333, 0.0691], ["N", 0.0, 0.0, 0.0691], ["N", 0.1667, 0.3333, 0.0691], ["N", 0.3333, 0.6667, 0.0691], ["N", 0.3333, 0.1667, 0.0691], ["N", 0.5, 0.5, 0.0691], ["N", 0.6667, 0.8333, 0.0691], ["N", 0.5, 0.0, 0.0691], ["N", 0.6667, 0.3333, 0.0691], ["N", 0.8333, 0.6667, 0.0691], ["N", 0.8333, 0.1667, 0.0691], ["Ga", 0.0, 0.5, 0.1108], ["Ga", 0.1667, 0.8333, 0.1108], ["Ga", 0.0, 0.0, 0.1108], ["Ga", 0.1667, 0.3333, 0.1108], ["Ga", 0.3333, 0.6667, 0.1108], ["Ga", 0.3333, 0.1667, 0.1108], ["Ga", 0.5, 0.5, 0.1108], ["Ga", 0.6667, 0.8333, 0.1108], ["Ga", 0.5, 0.0, 0.1108], ["Ga", 0.6667, 0.3333, 0.1108], ["Ga", 0.8333, 0.6667, 0.1108], ["Ga", 0.8333, 0.1667, 0.1108], ["N", 0.1667, 0.6667, 0.1245], ["N", 0.3333, 1.0, 0.1245], ["N", 0.1667, 0.1667, 0.1245], ["N", 0.3333, 0.5, 0.1245], ["N", 0.5, 0.8333, 0.1245], ["N", 0.5, 0.3333, 0.1245], ["N", 0.6667, 0.6667, 0.1245], ["N", 0.8333, 1.0, 0.1245], ["N", 0.6667, 0.1667, 0.1245], ["N", 0.8333, 0.5, 0.1245], ["N", 0.0, 0.8333, 0.1245], ["N", 1.0, 0.3333, 0.1245], ["Ga", 0.1667, 0.6667, 0.1662], ["Ga", 0.3333, 1.0, 0.1662], ["Ga", 0.1667, 0.1667, 0.1662], ["Ga", 0.3333, 0.5, 0.1662], ["Ga", 0.5, 0.8333, 0.1662], ["Ga", 0.5, 0.3333, 0.1662], ["Ga", 0.6667, 0.6667, 0.1662], ["Ga", 0.8333, 1.0, 0.1662], ["Ga", 0.6667, 0.1667, 0.1662], ["Ga", 0.8333, 0.5, 0.1662], ["Ga", 0.0, 0.8333, 0.1662], ["Ga", 1.0, 0.3333, 0.1662], ["N", 0.0, 0.5, 0.1799], ["N", 0.1667, 0.8333, 0.1799], ["N", 0.0, 0.0, 0.1799], ["N", 0.1667, 0.3333, 0.1799], ["N", 0.3333, 0.6667, 0.1799], ["N", 0.3333, 0.1667, 0.1799], ["N", 0.5, 0.5, 0.1799], ["N", 0.6667, 0.8333, 0.1799], ["N", 0.5, 0.0, 0.1799], ["N", 0.6667, 0.3333, 0.1799], ["N", 0.8333, 0.6667, 0.1799], ["N", 0.8333, 0.1667, 0.1799], ["Ga", 0.0, 0.5, 0.2216], ["Ga", 0.1667, 0.8333, 0.2216], ["Ga", 0.0, 0.0, 0.2216], ["Ga", 0.1667, 0.3333, 0.2216], ["Ga", 0.3333, 0.6667, 0.2216], ["Ga", 0.3333, 0.1667, 0.2216], ["Ga", 0.5, 0.5, 0.2216], ["Ga", 0.6667, 0.8333, 0.2216], ["Ga", 0.5, 0.0, 0.2216], ["Ga", 0.6667, 0.3333, 0.2216], ["Ga", 0.8333, 0.6667, 0.2216], ["Ga", 0.8333, 0.1667, 0.2216], ["N", 0.1667, 0.6667, 0.2353], ["N", 0.3333, 1.0, 0.2353], ["N", 0.1667, 0.1667, 0.2353], ["N", 0.3333, 0.5, 0.2353], ["N", 0.5, 0.8333, 0.2353], ["N", 0.5, 0.3333, 0.2353], ["N", 0.6667, 0.6667, 0.2353], ["N", 0.8333, 1.0, 0.2353], ["N", 0.6667, 0.1667, 0.2353], ["N", 0.8333, 0.5, 0.2353], ["N", 0.0, 0.8333, 0.2353], ["N", 1.0, 0.3333, 0.2353], ["H", 0.3333, 1.0, 0.257], ["H", 0.1667, 0.1667, 0.257], ["H", 0.3333, 0.5, 0.257], ["H", 0.5, 0.8333, 0.257], ["H", 0.6667, 0.6667, 0.257], ["H", 0.6667, 0.1667, 0.257], ["H", 0.8333, 0.5, 0.257], ["H", 0.0, 0.8333, 0.257], ["H", 1.0, 0.3333, 0.257], ["O", 0.4993, 0.5405, 0.6354], ["Be", 0.6917, 0.8866, 0.6618], ["Be", 0.8568, 0.2714, 0.885], ["O", 0.7424, 0.8943, 0.7317], ["Be", 0.5384, 0.6963, 0.6446], ["O", 0.6058, 0.6237, 0.7223], ["O", 0.896, 0.1701, 0.8711], ["O", 0.3637, 0.1922, 0.7719], ["O", 0.4358, 0.5335, 0.8803], ["O", 0.0205, 0.3874, 0.8176], ["O", 0.8346, 0.6476, 0.6352], ["O", 0.1561, 0.372, 0.8683], ["O", 0.4589, 0.1194, 0.915], ["Si", 0.952, 0.6829, 0.718], ["Be", 0.3033, 0.6516, 0.8156], ["O", 0.8295, 0.2528, 0.6827], ["Si", 0.3693, 0.9795, 0.8937], ["O", 0.4065, 0.4472, 0.7584], ["Si", 0.2099, 0.1071, 0.7047], ["Si", 0.85, 0.2932, 0.9481], ["Si", 0.9657, 0.6523, 0.6507], ["O", 0.2316, 0.9669, 0.88], ["Be", 0.3944, 0.0015, 0.6865], ["O", 0.9361, 0.0941, 0.8227], ["O", 0.3484, 0.247, 0.7166], ["O", 0.2465, 0.3223, 0.6374], ["O", 0.6772, 0.251, 0.9558], ["O", 0.0308, 0.9075, 0.9169], ["Be", 0.6164, 0.885, 0.9334], ["O", 0.4497, 0.0053, 0.9637], ["Be", 0.7714, 0.1146, 0.6616], ["O", 0.9819, 0.9867, 0.964], ["O", 0.2502, 0.5632, 0.91], ["O", 0.3925, 0.6811, 0.7197], ["O", 0.9531, 0.6681, 0.6838], ["O", 0.9621, 0.4444, 0.8677], ["O", 0.4126, 0.7273, 0.6362], ["Be", 0.5803, 0.5442, 0.7523], ["Si", 0.6619, 0.6825, 0.8047], ["Be", 0.8592, 0.014, 0.9573], ["Si", 0.8087, 0.6932, 0.862], ["Be", 0.3864, 0.5045, 0.7878], ["O", 0.101, 0.8599, 0.7724], ["Si", 0.3919, 0.4141, 0.6563], ["O", 0.0137, 0.0666, 0.634], ["Si", 0.9313, 0.1051, 0.7896], ["Be", 0.7513, 0.7592, 0.7383], ["O", 0.8468, 0.5391, 0.7344], ["O", 0.5736, 0.7445, 0.6775], ["O", 0.1747, 0.3379, 0.9632], ["O", 0.5047, 0.5595, 0.8087], ["O", 0.7857, 0.5421, 0.8727], ["Be", 0.3444, 0.7064, 0.9238], ["Be", 0.9263, 0.4638, 0.754], ["Si", 0.4915, 0.634, 0.7025], ["O", 0.4541, 0.4678, 0.9592], ["O", 0.1105, 0.7312, 0.7269], ["O", 0.2649, 0.5281, 0.7933], ["O", 0.8326, 1.0, 0.6777], ["O", 0.163, 0.8664, 0.9614], ["O", 0.7058, 0.8853, 0.9598], ["Be", 0.0352, 0.1372, 0.7467], ["Be", 0.8388, 0.0024, 0.7112], ["O", 0.9683, 0.5047, 0.641], ["O", 0.7646, 0.678, 0.8284], ["Si", 0.4177, 0.8192, 0.7363], ["Si", 0.0779, 0.9497, 0.8846], ["Be", 0.071, 0.9285, 0.9469], ["O", 0.0615, 0.2511, 0.7748], ["O", 0.6377, 0.0289, 0.9262], ["O", 0.1117, 0.7927, 0.6391], ["O", 0.6843, 0.3151, 0.6418], ["Si", 0.8076, 0.4249, 0.8571], ["O", 0.0451, 0.5858, 0.7744], ["O", 0.4531, 0.3093, 0.659], ["O", 0.3282, 0.8481, 0.916], ["O", 0.8248, 0.3373, 0.775], ["O", 0.9546, 0.9994, 0.7697], ["O", 0.3072, 0.1917, 0.9599], ["O", 0.2475, 0.998, 0.6892], ["Si", 0.281, 0.4546, 0.8946], ["Be", 0.7001, 0.9436, 0.7584], ["Be", 0.7007, 0.4455, 0.7228], ["O", 0.2504, 0.0744, 0.6341], ["Si", 0.59, 0.3048, 0.6706], ["O", 0.78, 0.0785, 0.7768], ["O", 0.671, 0.8345, 0.8095], ["Be", 0.2969, 0.8544, 0.9492], ["O", 0.9356, 0.4371, 0.965], ["Si", 0.094, 0.4616, 0.8487], ["O", 0.856, 0.2136, 0.6357], ["Si", 0.5741, 0.8693, 0.8305], ["O", 0.3073, 0.8085, 0.7615], ["O", 0.878, 0.303, 0.916], ["O", 0.5308, 0.7796, 0.8588], ["O", 0.533, 0.1575, 0.6879], ["O", 0.5406, 0.0797, 0.7821], ["Be", 0.5817, 0.102, 0.7132], ["O", 0.8637, 0.1634, 0.964], ["O", 0.7074, 0.7235, 0.8826], ["O", 0.1102, 0.058, 0.732], ["O", 0.1283, 0.1387, 0.679], ["O", 0.938, 0.1535, 0.7221], ["Be", 0.4487, 0.1371, 0.7825], ["O", 0.3708, 0.9334, 0.6558], ["Be", 0.6147, 0.1081, 0.8596], ["O", 0.8036, 0.4341, 0.8238], ["O", 0.6892, 0.8098, 0.6332], ["O", 0.4297, 0.8202, 0.812], ["Be", 0.0463, 0.1964, 0.8715], ["O", 0.3255, 0.7269, 0.9592], ["Si", 0.8739, 0.2594, 0.7168], ["O", 0.2194, 0.6136, 0.8427], ["Be", 0.2384, 0.9482, 0.654], ["O", 0.4729, 0.0006, 0.8682], ["Be", 0.9775, 0.0598, 0.6651], ["O", 0.696, 0.6751, 0.7703], ["O", 0.5215, 0.7544, 0.9151], ["Be", 0.1174, 0.3975, 0.7913], ["O", 0.2785, 0.3327, 0.9145], ["O", 0.6836, 0.4289, 0.6911], ["Be", 0.8346, 0.0955, 0.8436], ["Be", 0.8502, 0.337, 0.6522], ["O", 0.6247, 0.9843, 0.655], ["O", 0.5846, 0.3961, 0.7452], ["Be", 0.7179, 0.1809, 0.7697], ["O", 0.7121, 0.173, 0.7315], ["O", 0.0898, 0.0934, 0.8752], ["Be", 0.467, 0.8769, 0.6509], ["O", 0.5408, 0.8693, 0.7598], ["O", 0.3852, 0.4865, 0.6856], ["Si", 0.3054, 0.3318, 0.9487], ["Si", 0.4145, 0.3099, 0.748], ["Be", 0.0249, 0.9195, 0.7548], ["O", 0.9664, 0.8181, 0.8647], ["Si", 0.556, 0.1026, 0.9383], ["Be", 0.4624, 0.9105, 0.7837], ["O", 0.9071, 0.7947, 0.7292], ["O", 0.7153, 0.2634, 0.8693], ["Si", 0.5499, 0.6964, 0.8851], ["O", 0.453, 0.9476, 0.7141], ["Si", 0.1318, 0.7416, 0.7619], ["Be", 0.1719, 0.151, 0.6454], ["O", 0.6737, 0.0369, 0.8377], ["O", 0.978, 0.408, 0.7283], ["Be", 0.8909, 0.4068, 0.8034]]}, "definitions": "The barrier for holes is the channel's valence edge less the insulator's, and that for electrons is the insulator's conduction edge less the channel's. By our own rule, the glass's valence edge passes over one filled level for every 20 anions, which in oxides usually puts it 0.2 to 0.7 eV under the highest, and with nitrogen can put it further. Its conduction edge passes over up to as many empty levels that are spread over fewer than ten atoms.", "run_times": ["r²SCAN and HSE06 on the channel's crystal (4 atoms): 11 s on 16 vCPUs (Intel Xeon).", "melt, quench and vibrations of the glass with PET-MAD, 6 runs (132 atoms): 2,958 to 4,995 s each on 4 vCPUs (AMD EPYC).", "r²SCAN relaxation of the glass in the DFT code, 6 runs (132 atoms): 100 to 735 s each on 16 vCPUs (AMD EPYC, Intel Xeon).", "levels of the glass in the DFT code, once with HSE06 and twice with dielectric-dependent PBE0, 6 runs (132 atoms): 166 to 368 s each on 16 vCPUs (AMD EPYC, Intel Xeon).", "melt and quench of the insulator on the channel with PET-MAD, 10 runs (314 atoms): 649 to 1,782 s each on 16 vCPUs (AMD EPYC, Intel Xeon).", "r²SCAN relaxation of the stack in the DFT code, 10 runs (404 atoms): 347 to 1,100 s each on 16 vCPUs (AMD EPYC, Intel Xeon)."]}